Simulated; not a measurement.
{"formula": "MnTi2GeO6", "space_group": "R3", "property": "magnetocrystalline anisotropy and orbital moments", "method": {"name": "r²SCAN with spin–orbit coupling, in the projected form, by second variation", "program": "dft", "known_error": "On insulators with first-row d³ or high-spin d⁵ ions in our tests, it missed the measured anisotropy by up to 0.35 meV per magnetic atom. On eight of those in the DFT code, second variation missed by up to 0.13 meV, which was half of that crystal's measured value, and gave the wrong sign for one with a tiny anisotropy. r²SCAN has no unique form for spins that can tilt. On 60 random magnets with small cells, in the DFT code but with older PAW data and coarser k-meshes, the spin–orbit part in its multicollinear form, which we trust less, differed from the projected form's by a median of 21%, and had the other sign for 6. In the projected form, second variation came within 10% of self-consistent runs for 56 of the 58 of those that had both."}, "notes": ["These values belong to the calculated collinear order, which may well not be the real one, and another order would have others.", "Spin–orbit coupling is added to the collinear state by second variation. In r²SCAN the spin moments within atomic spheres are Mn ±4.15 μB. This calculation leaves out the U, so its moments and gap differ from the ground state's. Without spin–orbit coupling, and on a rough k-mesh, the gap is about 1.6 eV.", "The anisotropy is for 0 K, and includes the dipolar energy.", "The remaining notes are on the crystal's structure and ground state.", "In our tests on oxides, the gap in r²SCAN with a U missed measured ones by 0.5 eV on average, and was about as often too wide as too narrow.", "r²SCAN+U can choose the wrong magnetic order, or give one to a crystal that really has none."], "caution": "Some of these results are doubtful; see the notes after them.", "values": {"anisotropy_constant_MJ_per_m3": 0.019, "anisotropy_energy_meV_per_magnetic_atom": 0.014, "easy_axis": "[0 1 −0.01]", "hard_axis": "[1 0.50 0.08]", "direction_is_clear_of_the_known_error": false}, "structure": {"cell": {"a": 5.102, "c": 15.577}, "sites": [["Mn", "3a", 0, 0, 0], ["Ti", "3a", 0, 0, 0.2087], ["Ti", "3a", 0, 0, 0.5208], ["Ge", "3a", 0, 0, 0.7392], ["O", "9b", 0.0104, 0.3666, 0.7883], ["O", "9b", 0.0209, 0.6817, 0.2606]], "relaxed_in": "r²SCAN+U (U = 1.7 eV on Mn and 1.4 eV on Ti)", "starting_structure": "a calculated one, made by putting other elements into a structure from the Materials Project or the Crystallography Open Database and relaxing it with the learned potential PET-OMat"}, "ground_state": {"method": "r²SCAN+U", "program": "dft", "energy_above_hull_meV_per_atom": 142, "magnetic_order": "antiferromagnetic"}, "notes_on_the_results": {"notes": ["In the calculated order, spins are opposed in 2/3 of the Mn–Mn pairs at 5.10 Å and in 1/3 at 5.97 Å. The real crystal's pattern can be another.", "The easiest direction comes out as [0 1 −0.01]. Spins along [−0.95 −0.40 1] cost 0.0139 meV per magnetic atom more, and along [1 0.50 0.08], the hardest, 0.0583. The barrier between the first two is K = 0.0190 MJ/m³. K is less than semilocal functionals usually miss by in an insulator, so which direction is easier isn't settled. The order has less symmetry than the crystal, and this is for the domain whose spins are reversed by the shortest step along [110] and kept by that along b.", "In meV per magnetic atom, the energy along [−0.95 −0.40 1] less that along [0 1 −0.01] is made of +0.0096 from spin–orbit coupling in second variation and +0.0043 from the dipolar fields between the atoms (without a sample's shape). Half the change in each element's spin–orbit energy is Mn +0.0021, Ti +0.0042, Ge +0.0025, O +0.0006. That splits what two elements cause together equally between them, and would add up to the first part if second order were exact.", "Orbital moments projected on orthogonalised (Löwdin) atomic orbitals are all under 0.002 μB.", "The dipolar part is summed over the spin density of the run without spin–orbit coupling. It leaves out each atom's field on itself, taking an atom to be all the points that lie nearest to it. With touching spheres as the atoms, it would be +0.0077 meV per magnetic atom, in place of +0.0043.", "In its projected form, r²SCAN sees the spin density only along the direction that is being tested, so a tilt of the spins away from that direction has no exchange field.", "The finest k-mesh has 384 points, with a smearing of 0.05 eV. The directions are compared by their free energies at that smearing. The PAW data and the cutoff, of 594 eV, are the defaults of the DFT code."]}, "run_times": {"this_property": ["r²SCAN single point (20 atoms, 48 k-points, spin-polarised): 46 s on 4 vCPUs (Intel Xeon).", "NumPy and SciPy, dipolar sum over the spin density: 12 s on 4 vCPUs (Intel Xeon).", "r²SCAN single point with force-theorem magnetic anisotropy, continued from the converged state, 2 runs (20 atoms, 48 k-points, spin-polarised): 2.6 min and 12 min (384-point k-mesh for the non-self-consistent bands) on 4 vCPUs (Intel Xeon).", "Together these used 64 vCPU-minutes."]}}